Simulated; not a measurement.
{"what": "Decomposition of WF4 in the gas", "formula": "WF4", "about": "The first step by which one uncharged molecule falls into two, in the gas, which competes with atomic layer deposition. Routes of several steps, chains of radicals, reactions between molecules and those on surfaces weren't searched, and any of them can be far faster. The molecule is a precursor, a co-reactant or a possible by-product of a cycle that deposits a conductor, and may never have been made. Formulas show which atoms are joined, and no multiple bonds.", "method": {"program": "The DFT code, in Gaussian basis sets, with all electrons and scalar relativity (X2C), but for the values that are marked as in plane waves.", "search": "The learned potential OrbMol-v2 searched each species' shapes, conformers and spins. It also ranked the breaking of every bond outside a ring, and the usual eliminations, in which an atom or group moves through a ring of up to six to another that then leaves. It sought the saddles of up to six with low products. DFT followed the loss of each ligand from a metal, and what the potential found likeliest of the rest. Retro-ene steps, those that break two bonds of a ring, and most within one alkyl group weren't searched.", "structures": "The lowest few forms of each low spin, and the saddles, were relaxed in PBE0-D3(BJ), which also gave the harmonic vibrations. That used x2c-TZVPPall on C and H, and the energies' basis on other atoms.", "energies": "Single points on those structures, each with a search for lower electronic states, in x2c-TZVPPall (quadruple zeta from K on) with added diffuse functions, and with no counterpoise correction. Open shells are unrestricted, and so is a singlet where that lowers it. Each species has the spin that is lowest in ωB97M-V, which is the main method, and a saddle has the molecule's. ωB97M(2) is a double hybrid, which can fail badly for a partly filled d shell.", "CCSD(T)": "On restricted Hartree–Fock orbitals, in x2c-TZVPPall, plus MP2's change on going to x2c-QZVPPall with added diffuse functions. Hf to Hg instead have cc-pwCVTZ-PP and cc-pwCVQZ-PP, with core potentials. The valence is correlated, with any shells just under it. It isn't extrapolated to a complete basis.", "plane_waves": "Four functionals that are used on metals' surfaces are shown for comparison, and enter no rate. They are PAW single points on the same structures and spins, with 10 Å or more between periodic images, and cutoffs centred on 510 or 570 eV. RPBE has no dispersion, and optB88-vdW is close kin to rev-vdW-DF2, so their agreement shows little.", "thermal_terms": "An ideal gas of rigid rotors with unscaled harmonic vibrations, in one conformer. The entropy of modes under about 100 cm⁻¹ is damped by Grimme's formula. All the methods share these terms, and the spin–orbit shift.", "charges_and_bond_orders": "Intrinsic charges come from the DFT code's own form of intrinsic atomic orbitals, and bond orders are Wiberg–Mayer indices in similar orbitals.", "rates": "A channel with a saddle has transition-state theory's rate, with no tunnelling. One without is a rough ceiling, as no path was calculated: the equilibrium constant, times the rate at which its products would rejoin at every collision of hard spheres 5 Å across. That ceiling and kT/h cap every channel. A barrier to rejoining, a change of spin or the need to line up can make the real rate lower by powers of ten. Each is then slowed to 100 Pa of N2 by Lindemann and Hinshelwood's formula, with strong collisions and harmonic states. They're forward rates alone, and an error of 10 kJ/mol changes one 8-fold at 300 °C. The shared entropies' error can be tenfold too, and isn't in the spread."}, "check_against_measurements": "On 30 measured transition metals' bond enthalpies (nearly all to F, Cl or methyl, and none of them to Zr or Hf), ωB97M-V is off by a mean of 18 kJ/mol (4.8%), and passes the marks that were set beforehand. Against 5 measured rates of silanes' and aluminium alkyls' eliminations at high pressure, the rates were off by a mean factor of 18.1 in ωB97M-V, 19.8 in PBE0-D3(BJ) and 86.0 in r²SCAN-D4. As free-energy barriers, in ωB97M-V, 8 differences between them of over 0.2 eV (0.68 on average) were 29% off, and 100% had the right sign. So ωB97M-V missed our pass mark (tenfold, with differences under 50% off and 85% right in sign). No transition metal's rate was checked, nor the slowing at low pressure.", "searched": {"starts_of_the_molecule": 42, "channels_ranked_by_the_learned_potential": 2, "saddles_sought": 0, "saddles_that_it_found": 0}, "doubts": ["Some of these results are doubtful; see the notes after them."], "channels": [{"reaction": "WF4 → WF3 + F", "how": "a ligand leaves the metal", "products_less_the_molecule": {"enthalpy_at_298_K_kJ_per_mol": {"ωB97M-V": 519.1, "PBE0-D3(BJ)": 491.3, "r²SCAN-D4": 524.9, "ωB97M(2)": 528.6, "CCSD(T)": 524.1}, "agreement": "They agree on its sign, and span 37 kJ/mol, or 7% of ωB97M-V's.", "the_same_in_plane_waves": {"rev-vdW-DF2": 569.5, "r²SCAN+rVV10": 528.2, "optB88-vdW": 563.3, "RPBE": 506.2}, "spin–orbit_shift_within_those_kJ_per_mol (self-consistent two-component PBE0's)": 1.8, "PBE0-D3(BJ)_entropy_at_298_K_and_1_bar_J_per_mol_K": 146}, "spin": "Reaching the products' lowest spins needs a change of spin, whose crossing wasn't calculated.", "ceiling_on_the_forward_rate_at_300_°C": {"log10_per_s_in_100_Pa_of_N2": {"ωB97M-V": -30.3, "PBE0-D3(BJ)": -27.9, "r²SCAN-D4": -30.8, "ωB97M(2)": -31.1, "CCSD(T)": -30.7}, "in_ωB97M-V": {"at_high_pressure": {"log10_per_s": -29.7, "Arrhenius_energy_kJ_per_mol": 518, "log10_of_the_prefactor_per_s": 17.5}, "log10_of_the_share_of_10_Pa_of_this_reactant_that_this_step_alone_would_split_at_equilibrium": -17.8}}}], "these_channels_together": {"conditions": "10 Pa of the vapour in 100 Pa of N2. In ωB97M-V at 300 °C the fastest is WF4 → WF3 + F, which has only a ceiling. It's for single molecules, with no oligomer counted.", "fastest_of_them_at_300_°C": "the same in every method", "log10_of_the_ceiling_on_the_forward_rate_per_s": {"100 °C": {"ωB97M-V": -55.1, "PBE0-D3(BJ)": -51.3, "r²SCAN-D4": -55.9, "ωB97M(2)": -56.4, "CCSD(T)": -55.8}, "200 °C": {"ωB97M-V": -40.0, "PBE0-D3(BJ)": -37.0, "r²SCAN-D4": -40.6, "ωB97M(2)": -41.0, "CCSD(T)": -40.5}, "300 °C": {"ωB97M-V": -30.3, "PBE0-D3(BJ)": -27.9, "r²SCAN-D4": -30.8, "ωB97M(2)": -31.1, "CCSD(T)": -30.7}, "400 °C": {"ωB97M-V": -23.6, "PBE0-D3(BJ)": -21.6, "r²SCAN-D4": -24.0, "ωB97M(2)": -24.2, "CCSD(T)": -23.9}}, "spread_across_methods_in_powers_of_ten": {"100 °C": 5.1, "200 °C": 4.0, "300 °C": 3.2, "400 °C": 2.7}, "°C_at_which_the_ceiling_on_the_forward_rate_reaches_0.01_per_s": {"ωB97M-V": "over 800", "PBE0-D3(BJ)": "over 800", "r²SCAN-D4": "over 800", "ωB97M(2)": "over 800", "CCSD(T)": "over 800"}, "°C_at_which_WF4 → WF3 + F_alone_would_split_1%_of_10_Pa_of_its_reactant_at_equilibrium": {"ωB97M-V": "over 800", "PBE0-D3(BJ)": "over 800", "r²SCAN-D4": "over 800", "ωB97M(2)": "over 800", "CCSD(T)": "over 800"}}, "species": [{"species": "WF4", "spin_in_ωB97M-V": "singlet", "spins_relaxed_in_DFT": ["singlet", "triplet"], "other_low_spins'_electronic_energies_over_it_kJ_per_mol": {"triplet": {"ωB97M-V": 52.8, "PBE0-D3(BJ)": 37.0, "r²SCAN-D4": 46.2, "ωB97M(2)": 64.7}}, "in_PBE0-D3(BJ)": {"ligands": [{"ligand": "F", "count": 4, "distances_Å": {"W–F": [1.821]}, "summed_bond_order": 0.88, "intrinsic_charge_e": -0.42}], "centre's_charge_e": {"intrinsic": 1.69, "Bader": 2.49}, "dipole_moment_D": 0.0, "highest_filled_level_eV": -7.31, "orbital_gap_eV": 3.95, "zero_point_energy_kJ_per_mol": 23.1, "entropy_at_298_K_J_per_mol_K": 331, "atoms_Å": "W 0.000 0.000 0.000; F 1.761 0.408 -0.220; F -1.498 -0.773 0.689; F 0.039 -1.175 -1.391; F -0.299 1.540 0.924"}}, {"species": "WF3", "spin_in_ωB97M-V": "quartet", "spins_relaxed_in_DFT": ["doublet", "quartet"], "other_low_spins'_electronic_energies_over_it_kJ_per_mol": {"broken-symmetry doublet": {"ωB97M-V": 16.1, "PBE0-D3(BJ)": 32.2, "r²SCAN-D4": 18.5, "ωB97M(2)": 17.0}}, "in_PBE0-D3(BJ)": {"ligands": [{"ligand": "F", "count": 3, "distances_Å": {"W–F": [1.859]}, "summed_bond_order": 0.81, "intrinsic_charge_e": -0.5}], "centre's_charge_e": {"intrinsic": 1.49, "Bader": 2.0}, "atoms_Å": "W 0.000 0.000 0.000; F 0.495 -0.647 1.670; F -1.505 -0.680 -0.852; F 1.011 1.328 -0.819"}}, {"species": "F", "spin_in_ωB97M-V": "doublet"}], "relaxed_again_in_plane_waves": {"method": "From the same search, relaxed in rev-vdW-DF2 with the spin held, and with vibrations by finite differences. Its entropy is harmonic, at 1 bar, with softer modes raised to 50 cm⁻¹.", "species": [{"species": "WF4", "in_rev-vdW-DF2": {"spin": "singlet", "entropy_at_298_K_J_per_mol_K": 334, "wavenumbers_cm⁻¹_(imaginary_as_negative)": "102 160 186 186 290 679 699 699 729"}, "other_low_spins'_electronic_energies_over_it_kJ_per_mol": {"triplet": {"rev-vdW-DF2": 59.3, "r²SCAN+rVV10": 43.3, "optB88-vdW": 58.4, "RPBE": 43.0}}, "the_singlet_was_relaxed_as_a_closed_shell_and_its_energy_has_opposed_spins_in": ["r²SCAN+rVV10"]}]}, "notes_on_the_results": {"doubts": ["The fastest channel, WF4 → WF3 + F, needs a change of spin, so its real rate may be lower by many powers of ten."]}, "run_times": ["search over shapes, conformers and spins, with the learned potential OrbMol-v2, 2 runs (4 to 5 atoms): 32 to 48 s each on 4 vCPUs (AMD EPYC, Intel Xeon).", "rev-vdW-DF2 relaxations and vibrations in plane waves, in the DFT code (5 atoms): 2,358 s on 8 vCPUs (AMD EPYC).", "single points in four functionals in plane waves, in the DFT code, 7 runs (1 to 5 atoms): 52 to 252 s each on 8 vCPUs (AMD EPYC, Intel Xeon).", "PBE0-D3(BJ) relaxations and vibrations, in the DFT code, 3 runs (1 to 5 atoms): 5 to 2,619 s each on 4 vCPUs (AMD EPYC).", "single points in four functionals, with PBE0's charges and bond orders, in the DFT code, 5 runs (1 to 5 atoms): 7 to 296 s each on 4 vCPUs (AMD EPYC).", "survey of the ways to fall apart, with the learned potential OrbMol-v2 (5 atoms): 20 s on 4 vCPUs (AMD EPYC).", "PBE0 single points without and with spin–orbit coupling, in the DFT code, 3 runs (2 to 5 atoms): 4 to 51 s each on 4 vCPUs (AMD EPYC).", "CCSD(T) in a triple-zeta basis, and MP2 in a quadruple-zeta one, in the DFT code, 2 runs (4 to 5 atoms): 61 to 93 s each on 8 vCPUs (AMD EPYC).", "CCSD(T) in a triple-zeta basis, and MP2 in a quadruple-zeta one, in the DFT code (1 atoms): 4 s on 4 vCPUs (AMD EPYC)."]}